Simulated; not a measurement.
{"formula": "Cs3PbZn2F9", "space_group": "P-3m1", "property": "refractive index and optical absorption", "method": {"name": "r²SCAN by independent particles, moved to HSE06's gap, without excitons, local fields, phonons or spin–orbit coupling", "program": "dft", "known_error": "In our tests on 54 crystals with direct gaps over 1.2 eV, it missed the refractive index measured below the gap by 3% on average, while Abbe numbers were about a quarter too high, and absorption near the edge was often only half the measured."}, "notes": ["The onsets share the error of HSE06's gap. In our tests on ten halides of Tl or Pb, HSE06 without spin–orbit coupling missed the measured gap by 0.3 eV on average, either way.", "In our tests on five halides of Tl or Pb, HSE06's gap with the coupling was 0.4 to 1.0 eV narrower than the measured one.", "The remaining notes are on the crystal's structure and ground state.", "Without spin–orbit coupling, the gap in r²SCAN of a halide of Tl or Pb is typically about 10% too narrow.", "With spin–orbit coupling a gap in r²SCAN is usually too narrow, so it needn't be nearer the real one than the gap without."], "caution": "Some of these results are doubtful; see the notes after them.", "values": {"refractive_index_at_long_wavelengths": 1.65, "electronic_permittivity": 2.71, "refractive_index_at_589_nm": 1.66, "refractive_index_at_589_nm_by_polarisation": {"across c": 1.66, "along c": 1.67}, "birefringence_at_long_wavelengths": 0.002, "birefringence_at_589_nm": 0.002, "abbe_number": 51, "onset_of_direct_absorption_at_1_per_μm_eV": 6.42, "onset_above_band_gap_eV": 0.79, "onset_of_direct_absorption_at_10_per_μm_eV": 6.42, "direct_absorption_at_589_nm_per_μm": 0, "efficiency_of_an_ideal_solar_cell_0.5_μm_thick_by_direct_absorption_percent": 0.0}, "structure": {"cell": {"a": 6.202, "c": 7.662}, "sites": [["Cs", "1a", 0, 0, 0], ["Cs", "2d", "1/3", "2/3", 0.3271], ["Pb", "1b", 0, 0, 0.5], ["Zn", "2d", "1/3", "2/3", 0.851], ["F", "3e", 0.5, 0, 0], ["F", "6i", 0.1815, 0.8185, 0.6914]], "relaxed_in": "r²SCAN", "starting_structure": "a calculated one from the Alexandria database"}, "ground_state": {"method": "r²SCAN", "program": "dft", "energy_above_hull_meV_per_atom": 17, "magnetic_order": "none"}, "notes_on_the_results": {"notes": ["Every transition is moved up by 0.99 eV, which makes the least direct gap 6.42 eV, as in HSE06. The band gap in HSE06 is 5.63 eV, and without phonons nothing is absorbed between the two.", "The transition across r²SCAN's least direct gap, at M, is allowed: its Kane energy 2|p|²/m is 2.69 eV, as a mean over polarisations (4.0 across c and 0.16 along c).", "The polarisations' onsets lie close together: their spread, from where one reaches 1 per μm to where all do, is 0.01 eV.", "Up to 13 eV, the mean ε₂, smoothed by 0.1 eV, has peaks of 2.7 at 6.6 eV, 1.7 at 7.2 eV and 2.2 at 8.1 eV.", "Spin–orbit coupling, which is left out, narrows the least direct gap by 0.73 eV, and may move the onsets by as much."]}, "run_times": {"this_property": ["HSE06 single point with band energies (15 atoms, 18 k-points, bands at 2 k-points): 15 s on 16 vCPUs (Intel Xeon).", "r²SCAN single point with independent-particle optics (15 atoms, 100 k-points, 116 bands, k·p interpolation between the k-points): 63 s on 4 vCPUs (Intel Xeon).", "r²SCAN single point with independent-particle optics (15 atoms, 100 k-points, 1 k-point for the optics, 32 empty bands): 24 s on 4 vCPUs (Intel Xeon).", "Together these used 9.8 vCPU-minutes."]}}